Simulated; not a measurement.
{"formula": "C12H32CuLi2O18", "space_group": "P1", "property": "band gap", "method": {"name": "HSE06, without phonons or spin–orbit coupling", "program": "dft", "known_error": "In our tests on nine magnetic oxides of copper, HSE06's gap was always wider than the measured one, by 1.4 eV on average."}, "notes": ["The least direct gap is taken within one spin.", "Excitations within a partly filled d shell can absorb light far below this gap.", "Coordinates of k are in the reciprocal axes of the conventional cell.", "The remaining notes are on the crystal's structure and ground state.", "r²SCAN binds monovalent Cu in oxides too weakly against divalent Cu and the metal, by about 0.1 eV for each Cu atom in our test against measurement. So it makes Cu₂O unstable against CuO and Cu, though the real one is stable.", "r²SCAN+rVV10 can choose the wrong magnetic order, or give one to a crystal that really has none."], "caution": "The crystal's structure or ground state is in some doubt; see the notes after the results.", "structure": {"cell": {"a": 7.592, "b": 8.759, "c": 9.479, "alpha": 66.64, "beta": 85.88, "gamma": 63.63}, "sites": [["Li", "1a", 0.0021, -0.0008, -0.0043], ["Li", "1a", 0.2893, 0.153, 0.2692], ["Cu", "1a", 0.6446, 0.075, 0.1354], ["H", "1a", 0.1354, 0.7291, 0.3239], ["H", "1a", 0.0842, 0.2616, 0.4504], ["H", "1a", 0.1653, 0.0741, 0.7646], ["H", "1a", 0.1574, 0.4436, 0.9263], ["H", "1a", 0.1439, 0.6624, 0.6637], ["H", "1a", 0.2217, 0.7618, 0.7642], ["H", "1a", 0.2875, 0.1517, 0.5517], ["H", "1a", 0.2623, 0.5803, 0.0695], ["H", "1a", 0.3445, 0.9214, 0.144], ["H", "1a", 0.3543, 0.8282, 0.0298], ["H", "1a", 0.377, 0.2054, 0.7702], ["H", "1a", 0.3966, 0.3766, 0.4547], ["H", "1a", 0.478, 0.3235, 0.3122], ["H", "1a", 0.5134, 0.0074, 0.7796], ["H", "1a", 0.517, 0.6937, 0.4181], ["H", "1a", 0.6064, 0.7225, 0.8918], ["H", "1a", 0.6505, 0.8276, 0.5441], ["H", "1a", 0.6405, 0.4554, 0.1156], ["H", "1a", 0.6618, 0.3094, 0.7326], ["H", "1a", 0.6551, 0.689, 0.1592], ["H", "1a", 0.6975, 0.423, 0.3749], ["H", "1a", 0.7136, 0.1423, 0.5186], ["H", "1a", 0.7908, 0.446, 0.8632], ["H", "1a", 0.8013, 0.8424, 0.9417], ["H", "1a", 0.8092, 0.8891, 0.7589], ["H", "1a", 0.8638, 0.4436, 0.6045], ["H", "1a", 0.8866, 0.9677, 0.5071], ["H", "1a", 0.9473, 0.5522, 0.6898], ["H", "1a", 0.9413, 0.328, 0.2267], ["H", "1a", 0.9518, 0.2262, 0.121], ["H", "1a", 0.993, 0.0639, 0.6917], ["H", "1a", 1.0335, 0.5761, 0.1936], ["C", "1a", 0.2559, 0.636, 0.7479], ["C", "1a", 0.2865, 0.4692, 0.8998], ["C", "1a", 0.3753, 0.4671, 0.0412], ["C", "1a", 0.5555, 0.5049, 0.0044], ["C", "1a", 0.5672, 0.3929, 0.7938], ["C", "1a", 0.6131, 0.7563, 0.3571], ["C", "1a", 0.6899, 0.3872, 0.9194], ["C", "1a", 0.7424, 0.7493, 0.4788], ["C", "1a", 0.7439, 0.6435, 0.2673], ["C", "1a", 0.9036, 0.5556, 0.5808], ["C", "1a", 0.9189, 0.6886, 0.2218], ["C", "1a", 1.0108, 0.6971, 0.3561], ["O", "1a", 0.0297, 0.2657, 0.1658], ["O", "1a", 0.0372, 0.0731, 0.7806], ["O", "1a", 0.07, 0.5297, 0.4927], ["O", "1a", 0.2165, 0.1613, 0.4642], ["O", "1a", 0.2654, 0.891, 0.0909], ["O", "1a", 0.3839, 0.115, 0.7314], ["O", "1a", 0.4334, 0.2935, 0.167], ["O", "1a", 0.4358, 0.317, 0.8661], ["O", "1a", 0.444, 0.5764, 0.6881], ["O", "1a", 0.4909, 0.6995, 0.9204], ["O", "1a", 0.4988, 0.9414, 0.2532], ["O", "1a", 0.5123, 0.3468, 0.4012], ["O", "1a", 0.762, 0.8254, 0.8521], ["O", "1a", 0.7977, 0.2028, 0.0253], ["O", "1a", 0.8138, 0.4465, 0.3531], ["O", "1a", 0.84, 0.0333, 0.5748], ["O", "1a", 0.864, 0.8384, 0.3975], ["O", "1a", 0.8536, 0.8617, 0.0954]], "relaxed_in": "r²SCAN+rVV10", "starting_structure": "a measured one from the Crystallography Open Database"}, "values": {"band_gap_eV": 3.98, "gap_type": "between opposite spins", "valence_top_at": "zone-boundary point k = (0.5, 0.5, 0.5)", "conduction_bottom_at": "zone-boundary point k = (0.5, 0, 0)", "least_direct_gap_eV": 4.45, "least_direct_gap_at": "zone-boundary point k = (0.5, 0, −0.5)", "sizes_of_the_largest_moments_within_atomic_spheres_μB": {"Cu": 0.73}}, "ground_state": {"method": "r²SCAN+rVV10", "program": "dft", "energy_above_hull_meV_per_atom": 178, "band_gap_eV": 1.76, "magnetic_order": "ferromagnetic", "kind_of_order_is_decided_in_this_method": false}, "notes_on_the_results": {"notes": ["The valence top is in the majority spin, and the conduction bottom in the other.", "The remaining notes are on the crystal's structure and ground state.", "Its volume ends 7% smaller than in the measured structure from which it began. The calculation leaves out thermal and zero-point expansion.", "The magnetic order is undecided, since the lowest states are too close to rank with confidence. The spins lie 7.6 Å or more apart and hardly couple, so they would be paramagnetic at all but the lowest temperatures.", "The gap depends on the order: in r²SCAN+rVV10 and on the same k-points, another state, with opposed spins and no net moment, has a gap that is 0.07 eV wider."]}, "run_times": {"this_property": ["HSE06 single point with band energies (65 atoms, 18 k-points, bands at 6 k-points, spin-polarised): 72 s on 32 vCPUs (AMD EPYC)."]}}